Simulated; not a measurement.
{"subject": "A step of wet etching: the Si–N bond of Si(NH₂)₂F–NH₂, attacked in water by water, helped by H₃PO₄, with 3 further water molecules", "context": "The cluster is a free molecule that stands for one site of silicon nitride, with no lattice to hold it. The etchant is met in hot phosphoric acid. Clusters and etchants are crossed systematically, so this needn't be a workable etch, and one step's rate isn't a film's etch rate.", "cluster_smiles": "N[Si:1](N)(F)[NH2:2]", "etchant_smiles": "[OH2:3].OP(O)(O)=O", "numbered_atoms": "1 is the centre, 2 leaves it, and 3 or an atom like it attacks. Protons on N, O, S and halogens are free to move, so the names are of the starting forms.", "total_charge": 0, "method": {"search": "A learned potential (OrbMol-v2), with a correction for the solvent that we fitted to DFT, searched at random for the complexes, intermediates and saddles, with protons passing directly or by way of the other molecules. It kept only paths on which the named etchant breaks the named bond, though a water may bind the centre too, and which leave the cluster's other bonds whole. So an attack by another of the molecules, on another bond or on a capping group may be faster. Most of that search ran on a quicker network that we taught to copy the potential, which then refined the lowest. All structures are closed shells, so no path by way of radicals, or of the solid's own electrons and holes, was searched.", "structures_and_vibrations": "B3LYP-D4 in PySCF, in a C-PCM continuum of water with SMD's radii (but at least 2 Å for metals), then converged the lowest candidates, followed each saddle downhill to both its ends by relaxations in short steps, and gave the vibrations, by differences of its forces. Its basis is def2-SVP on H to F, and def2-TZVP on heavier atoms without the main groups' f functions, with diffuse functions on N, chalcogens and halogens. Every structure, vibration and energy here is from DFT or beyond. ", "energies": "Final energies are single points by PySCF, in the def2-TZVPD basis with density fitting, in SMD's continuum of water at 25 °C, with SMD18's radii for Br and I and at least 2 Å for each metal. Elements past Kr have def2's scalar-relativistic core potentials, and there is no other relativity, no spin–orbit coupling and no counterpoise correction. The second continuum is C-PCM, with 1.2 times the van der Waals radii (1.32 Å for H, and at least 2.4 Å for metals) and no surface tensions. The values in a vacuum are on the same structures. There most ions with two or more negative charges don't bind their last electrons, which only the basis holds in. CCSD(T) is a composite estimate of its basis limit in a vacuum, with ωB97M-V's solvation energy added: Hartree–Fock in quadruple zeta, MP2's correlation extrapolated from triple and quadruple zeta (both by PySCF), and Psi4's DLPNO-CCSD(T) less its local MP2 in triple zeta, with its normal cut-offs, but for a tight one on pairs and looser ones on triples. The bases are jun-cc-pV(n+d)Z for H, B to F and Al to Cl, cc-pwCVnZ for the d block, and aug-cc-pwCVnZ less its highest diffuse shell for the heavier p block, with core potentials from Cu on. The d block's outer cores and the heavier p block's d shells are correlated, and other cores are frozen. On 14 small reactions of ours, the local approximation was 0.014 eV (0.6% of their mean size) from canonical CCSD(T) on average, and at most 0.04 eV (3%), and bound every complex a little too weakly.", "charges_and_bond_orders": "Charges, Wiberg's bond orders (both in intrinsic atomic orbitals) and frontier levels are ωB97M-V's in SMD. Atoms are numbered by their lines in that point's own structure, and angles are in degrees.", "free_energies": "A free energy adds to each method's energy the zero-point and thermal terms of a rigid rotor and harmonic oscillator, with Grimme's free-rotor entropy for soft modes, at 1 mol/L. Each state is the lowest arrangement that was found for it, with no symmetry number or entropy of conformers, so values are for one bond. Changes of conformer and of hydrogen bonds, the moves of protons away from an intermediate's centre or within the reactants' and products' complexes, and a metal's uptake of water are all taken to be fast.", "barriers_and_rates": "The barrier is the largest rise in free energy along the path, from the separate reactants, their complex, or any intermediate that is reached before that rise's top. B3LYP-D4, with estimated thermal terms, judges which minima off the path are so reached. But where such a minimum seemed deep enough to raise the barrier, and its way in lay within about 30 kJ/mol of that top, ωB97M-V at 25 °C settles it for all methods. Every method's barrier is along the path that is lowest by ωB97M-V, which needn't be its own lowest. Rates are Eyring's, with no tunnelling or recrossing. The continuum is that of pure water at 25 °C at every temperature, which is a rough stand-in for a hot or concentrated bath, and its own entropy is counted in the energy. Bringing molecules together costs a gas's entropy here, so a barrier from the separate reactants probably grows too fast with temperature, by roughly 15 kJ/mol in 100 K, and these rates give no reliable activation energy. One sort of minimum off the path doesn't count towards the barrier: one with another of the molecules on its centre, if breaking the named bond from there was found to be clearly easier than returning to the path."}, "known_errors": "These calculations missed their check against measurements, in every method. On 31 measured rates of molecules in water, ωB97M-V's barriers are 13 kJ/mol (17%) off on average, which is over a hundredfold in rate. It orders 49 of 53 clearly different pairs of molecules' rates rightly, but its differences are about as far off as the measured ones are large. Against 19 etch rates of Si, Ge and their compounds, each taken as one site's barrier, it's 27 kJ/mol (30%) off, and orders only 16 of 21 clear pairs rightly, so it doesn't predict selectivities. Its 22 activation energies are 30 kJ/mol (51%) too low on average. No molecule tested an oxidation, fluoride's attack on Si, or any bond of Si or Ge but Si–O, and nothing tested HfO₂, ZrO₂, a low-k film or any III–V compound but AlN. For Si–N bonds, ωB97M-V's barriers are 38 kJ/mol (40%) too low on average against six etch rates of silicon nitride, and they wrongly make it faster than silica in dilute HF. Water's own path also runs in such a bath, so a barrier above water's doesn't mean that this etchant slows the step. In our own tests, three new searches in place of the one, with an earlier and less thorough way of following them up, moved 102 barriers by 4 kJ/mol (6%) on average, 13 of them by over 10, and by at most 26. Converging and vibrating the structures again in a triple-zeta basis on every atom moved 21 smaller cases' barriers by 1.2 kJ/mol (1.4%) on average, and by at most 4. The forces leave out the grid's response. Adding it, on a finer grid, moved 34 structures' free energies by 0.3 kJ/mol on average (0.4% of a typical barrier), and by at most 3.", "separate_reactants": {"about": "The zero of every level is the cluster alone at 1 mol/L, and the etchant together with its waters at 1 mol/L, each in the continuum.", "cluster": {"centre": "Si2", "centre's_charge": 1.85, "centre's_neighbours": [{"atoms": "Si2–N4", "group": "NH₂, which leaves", "length_ang": 1.7, "bond_order": 0.83, "charge": -1.06, "hydrogen_bonds_accepted": 0}, {"atoms": "Si2–N1", "group": "NH₂", "length_ang": 1.697, "bond_order": 0.84, "charge": -1.06, "hydrogen_bonds_accepted": 0, "angle_from_the_leaving_atom": 112}, {"atoms": "Si2–N3", "group": "NH₂", "length_ang": 1.704, "bond_order": 0.82, "charge": -1.07, "hydrogen_bonds_accepted": 0, "angle_from_the_leaving_atom": 115}, {"atoms": "Si2–F5", "group": "F", "length_ang": 1.645, "bond_order": 0.57, "charge": -0.61, "hydrogen_bonds_accepted": 0, "angle_from_the_leaving_atom": 101}], "highest_filled_eV": -9.662, "lowest_empty_eV": 0.86}, "etchant_with_its_waters": {"molecules": "H₃PO₄ + 4 H₂O", "highest_filled_eV": -11.133}}, "mechanism": "associative: the centre takes a new group, and the bond breaks afterwards", "lowest_path_found": [{"point": "the reactants' complex", "molecules": "SiH₇N₃F⁺ + H₂PO₄⁻ + 4 H₂O", "free_energy_at_25_C_kJ_per_mol": {"ωB97M-V": 6.0, "PBE0-D3(BJ)": -1.7, "r²SCAN-D4": -2.0, "LC-ωPBE-D3(BJ)": 3.3, "ωB97M-V in C-PCM": 12.2}, "energy_without_thermal_terms_by_ωB97M-V_kJ_per_mol": -62.6, "centre": "Si2", "centre's_charge": 1.89, "centre's_neighbours": [{"atoms": "Si2–N5", "group": "NH₂, which leaves", "length_ang": 1.674, "bond_order": 0.9, "charge": -1.05, "hydrogen_bonds_accepted": 0}, {"atoms": "Si2–N1", "group": "NH₂", "length_ang": 1.668, "bond_order": 0.92, "charge": -1.05, "hydrogen_bonds_accepted": 0, "angle_from_the_leaving_atom": 115}, {"atoms": "Si2–N3", "group": "NH₃", "length_ang": 1.815, "bond_order": 0.57, "charge": -0.82, "hydrogen_bonds_accepted": 0, "angle_from_the_leaving_atom": 115}, {"atoms": "Si2–F4", "group": "F", "length_ang": 1.616, "bond_order": 0.62, "charge": -0.58, "hydrogen_bonds_accepted": 0, "angle_from_the_leaving_atom": 106}]}, {"point": "saddle 1", "what": "Between the two ends of its descents, Si2–O6 forms.", "unstable_mode_per_cm": "74i", "that_mode_mostly_changes": ["Si2–O6"], "free_energy_at_25_C_kJ_per_mol": {"ωB97M-V": 18.1, "PBE0-D3(BJ)": 13.0, "r²SCAN-D4": 11.1, "LC-ωPBE-D3(BJ)": 15.1, "ωB97M-V in C-PCM": 28.4}, "energy_without_thermal_terms_by_ωB97M-V_kJ_per_mol": -45.6, "centre": "Si2", "centre's_charge": 1.91, "centre's_neighbours": [{"atoms": "Si2–N5", "group": "NH₃, which leaves", "length_ang": 1.821, "bond_order": 0.57, "charge": -0.81, "hydrogen_bonds_accepted": 0}, {"atoms": "Si2–N1", "group": "NH₂", "length_ang": 1.704, "bond_order": 0.83, "charge": -1.02, "hydrogen_bonds_accepted": 1, "angle_from_the_leaving_atom": 112}, {"atoms": "Si2–N3", "group": "NH₂", "length_ang": 1.674, "bond_order": 0.9, "charge": -1.05, "hydrogen_bonds_accepted": 0, "angle_from_the_leaving_atom": 112}, {"atoms": "Si2–F4", "group": "F", "length_ang": 1.613, "bond_order": 0.63, "charge": -0.58, "hydrogen_bonds_accepted": 0, "angle_from_the_leaving_atom": 98}, {"atoms": "Si2–O6", "group": "OH₂", "length_ang": 2.935, "bond_order": 0.05, "charge": -0.8, "hydrogen_bonds_accepted": 0, "angle_from_the_leaving_atom": 71}]}, {"point": "intermediate 1", "what": "an adduct", "molecules": "SiH₉N₃OF⁺ + H₂PO₄⁻ + 3 H₂O", "free_energy_at_25_C_kJ_per_mol": {"ωB97M-V": -2.6, "PBE0-D3(BJ)": -12.1, "r²SCAN-D4": -21.2, "LC-ωPBE-D3(BJ)": -8.1, "ωB97M-V in C-PCM": 6.3}, "energy_without_thermal_terms_by_ωB97M-V_kJ_per_mol": -92.5, "note": "It's the same molecule as intermediate 2, but for its conformer and any protons away from the centre, with a like group named as the one that leaves. So no saddle need be crossed between them.", "centre": "Si2", "centre's_charge": 1.82, "centre's_neighbours": [{"atoms": "Si2–N5", "group": "NH₃, which leaves", "length_ang": 1.964, "bond_order": 0.45, "charge": -0.78, "hydrogen_bonds_accepted": 0}, {"atoms": "Si2–N1", "group": "NH₂", "length_ang": 1.756, "bond_order": 0.72, "charge": -0.99, "hydrogen_bonds_accepted": 1, "angle_from_the_leaving_atom": 88}, {"atoms": "Si2–N3", "group": "NH₂", "length_ang": 1.7, "bond_order": 0.87, "charge": -1.04, "hydrogen_bonds_accepted": 0, "angle_from_the_leaving_atom": 90}, {"atoms": "Si2–F4", "group": "F", "length_ang": 1.692, "bond_order": 0.51, "charge": -0.65, "hydrogen_bonds_accepted": 0, "angle_from_the_leaving_atom": 174}, {"atoms": "Si2–O13", "group": "OH₂", "length_ang": 1.757, "bond_order": 0.53, "charge": -0.73, "hydrogen_bonds_accepted": 0, "angle_from_the_leaving_atom": 87}]}, {"point": "intermediate 2", "what": "an adduct", "molecules": "SiH₉N₃OF⁺ + H₂PO₄⁻ + 3 H₂O", "free_energy_at_25_C_kJ_per_mol": {"ωB97M-V": 1.4, "PBE0-D3(BJ)": -4.6, "r²SCAN-D4": -8.5, "LC-ωPBE-D3(BJ)": -4.9, "ωB97M-V in C-PCM": 13.8}, "energy_without_thermal_terms_by_ωB97M-V_kJ_per_mol": -81.3, "note": "It's the same molecule as intermediate 1, but for its conformer and any protons away from the centre, with a like group named as the one that leaves. So no saddle need be crossed between them.", "centre": "Si2", "centre's_charge": 1.83, "centre's_neighbours": [{"atoms": "Si2–N5", "group": "NH₂, which leaves", "length_ang": 1.696, "bond_order": 0.88, "charge": -1.03, "hydrogen_bonds_accepted": 0}, {"atoms": "Si2–N1", "group": "NH₂", "length_ang": 1.738, "bond_order": 0.76, "charge": -1.0, "hydrogen_bonds_accepted": 1, "angle_from_the_leaving_atom": 132}, {"atoms": "Si2–N3", "group": "NH₃", "length_ang": 1.88, "bond_order": 0.51, "charge": -0.78, "hydrogen_bonds_accepted": 0, "angle_from_the_leaving_atom": 118}, {"atoms": "Si2–F4", "group": "F", "length_ang": 1.689, "bond_order": 0.51, "charge": -0.64, "hydrogen_bonds_accepted": 0, "angle_from_the_leaving_atom": 94}, {"atoms": "Si2–O12", "group": "OH₂", "length_ang": 1.895, "bond_order": 0.4, "charge": -0.72, "hydrogen_bonds_accepted": 0, "angle_from_the_leaving_atom": 89}]}, {"point": "saddle 2", "what": "Between the two ends of its descents, H22 moves from O6 to O7 and H28 moves from O11 to N5.", "unstable_mode_per_cm": "925i", "that_mode_mostly_changes": ["N5–H28", "O11–H28"], "free_energy_at_25_C_kJ_per_mol": {"ωB97M-V": 3.7, "PBE0-D3(BJ)": -11.2, "r²SCAN-D4": -18.2, "LC-ωPBE-D3(BJ)": -8.2, "ωB97M-V in C-PCM": 16.6}, "energy_without_thermal_terms_by_ωB97M-V_kJ_per_mol": -67.9, "centre": "Si2", "centre's_charge": 1.85, "centre's_neighbours": [{"atoms": "Si2–N5", "group": "NH₂, which leaves", "length_ang": 1.79, "bond_order": 0.65, "charge": -0.91, "hydrogen_bonds_accepted": 1}, {"atoms": "Si2–N1", "group": "NH₂", "length_ang": 1.69, "bond_order": 0.9, "charge": -1.03, "hydrogen_bonds_accepted": 0, "angle_from_the_leaving_atom": 126}, {"atoms": "Si2–N3", "group": "NH₃", "length_ang": 1.86, "bond_order": 0.54, "charge": -0.79, "hydrogen_bonds_accepted": 0, "angle_from_the_leaving_atom": 113}, {"atoms": "Si2–F4", "group": "F", "length_ang": 1.689, "bond_order": 0.51, "charge": -0.64, "hydrogen_bonds_accepted": 0, "angle_from_the_leaving_atom": 92}, {"atoms": "Si2–O6", "group": "OH₂", "length_ang": 1.852, "bond_order": 0.44, "charge": -0.74, "hydrogen_bonds_accepted": 0, "angle_from_the_leaving_atom": 89}], "other_changing_bonds": [{"atoms": "N5–H28", "length_ang": 1.308, "bond_order": 0.41}, {"atoms": "O6–H22", "length_ang": 1.037, "bond_order": 0.63}, {"atoms": "O7–H22", "length_ang": 1.497, "bond_order": 0.2}, {"atoms": "O11–H28", "length_ang": 1.198, "bond_order": 0.43}]}, {"point": "intermediate 3", "what": "an adduct", "molecules": "SiH₉N₃OF⁺ + H₂PO₄⁻ + 3 H₂O", "free_energy_at_25_C_kJ_per_mol": {"ωB97M-V": -68.9, "PBE0-D3(BJ)": -74.7, "r²SCAN-D4": -80.9, "LC-ωPBE-D3(BJ)": -74.8, "ωB97M-V in C-PCM": -60.1}, "energy_without_thermal_terms_by_ωB97M-V_kJ_per_mol": -156.1, "centre": "Si2", "centre's_charge": 1.85, "centre's_neighbours": [{"atoms": "Si2–N5", "group": "NH₃, which leaves", "length_ang": 1.955, "bond_order": 0.45, "charge": -0.76, "hydrogen_bonds_accepted": 0}, {"atoms": "Si2–N1", "group": "NH₂", "length_ang": 1.722, "bond_order": 0.8, "charge": -1.03, "hydrogen_bonds_accepted": 1, "angle_from_the_leaving_atom": 91}, {"atoms": "Si2–N3", "group": "NH₃", "length_ang": 1.929, "bond_order": 0.48, "charge": -0.77, "hydrogen_bonds_accepted": 0, "angle_from_the_leaving_atom": 175}, {"atoms": "Si2–F4", "group": "F", "length_ang": 1.645, "bond_order": 0.57, "charge": -0.6, "hydrogen_bonds_accepted": 0, "angle_from_the_leaving_atom": 87}, {"atoms": "Si2–O12", "group": "OH", "length_ang": 1.639, "bond_order": 0.76, "charge": -0.94, "hydrogen_bonds_accepted": 0, "angle_from_the_leaving_atom": 88}]}, {"point": "saddle 3", "what": "Between the two ends of its descents, H21 moves from O6 to N1 and H27 moves from O11 to O6.", "unstable_mode_per_cm": "954i", "that_mode_mostly_changes": ["N1–H21", "O6–H21"], "free_energy_at_25_C_kJ_per_mol": {"PBE0-D3(BJ)": -47.5, "r²SCAN-D4": -57.7, "LC-ωPBE-D3(BJ)": -42.9, "ωB97M-V in C-PCM": -13.0}, "energy_without_thermal_terms_by_ωB97M-V_kJ_per_mol": -115.4, "centre": "Si2", "centre's_charge": 1.88, "centre's_neighbours": [{"atoms": "Si2–N5", "group": "NH₃, which leaves", "length_ang": 1.946, "bond_order": 0.46, "charge": -0.77, "hydrogen_bonds_accepted": 0}, {"atoms": "Si2–N1", "group": "NH₂", "length_ang": 1.789, "bond_order": 0.65, "charge": -0.91, "hydrogen_bonds_accepted": 1, "angle_from_the_leaving_atom": 91}, {"atoms": "Si2–N3", "group": "NH₃", "length_ang": 1.91, "bond_order": 0.5, "charge": -0.78, "hydrogen_bonds_accepted": 0, "angle_from_the_leaving_atom": 174}, {"atoms": "Si2–F4", "group": "F", "length_ang": 1.636, "bond_order": 0.6, "charge": -0.59, "hydrogen_bonds_accepted": 0, "angle_from_the_leaving_atom": 86}, {"atoms": "Si2–O12", "group": "OH", "length_ang": 1.623, "bond_order": 0.81, "charge": -0.94, "hydrogen_bonds_accepted": 0, "angle_from_the_leaving_atom": 89}], "other_changing_bonds": [{"atoms": "N1–H21", "length_ang": 1.308, "bond_order": 0.42}, {"atoms": "O6–H21", "length_ang": 1.214, "bond_order": 0.43}, {"atoms": "O6–H27", "length_ang": 1.027, "bond_order": 0.66}, {"atoms": "O11–H27", "length_ang": 1.549, "bond_order": 0.18}]}, {"point": "intermediate 4", "what": "an adduct", "molecules": "SiH₁₀N₃OF²⁺ + HPO₄²⁻ + 3 H₂O", "free_energy_at_25_C_kJ_per_mol": {"ωB97M-V": -40.6, "PBE0-D3(BJ)": -52.1, "r²SCAN-D4": -59.3, "LC-ωPBE-D3(BJ)": -51.1, "ωB97M-V in C-PCM": -21.8}, "energy_without_thermal_terms_by_ωB97M-V_kJ_per_mol": -132.3, "centre": "Si2", "centre's_charge": 1.89, "centre's_neighbours": [{"atoms": "Si2–N5", "group": "NH₃, which leaves", "length_ang": 1.819, "bond_order": 0.59, "charge": -0.83, "hydrogen_bonds_accepted": 0}, {"atoms": "Si2–N1", "group": "NH₃", "length_ang": 1.913, "bond_order": 0.51, "charge": -0.78, "hydrogen_bonds_accepted": 0, "angle_from_the_leaving_atom": 90}, {"atoms": "Si2–N3", "group": "NH₃", "length_ang": 1.931, "bond_order": 0.48, "charge": -0.77, "hydrogen_bonds_accepted": 0, "angle_from_the_leaving_atom": 91}, {"atoms": "Si2–F4", "group": "F", "length_ang": 1.629, "bond_order": 0.61, "charge": -0.59, "hydrogen_bonds_accepted": 0, "angle_from_the_leaving_atom": 115}, {"atoms": "Si2–O12", "group": "OH", "length_ang": 1.62, "bond_order": 0.82, "charge": -0.92, "hydrogen_bonds_accepted": 0, "angle_from_the_leaving_atom": 119}]}, {"point": "saddle 4", "what": "Between the two ends of its descents, Si2–O14 forms and H31 moves from O14 to O9.", "unstable_mode_per_cm": "115i", "that_mode_mostly_changes": ["Si2–O14"], "free_energy_at_25_C_kJ_per_mol": {"ωB97M-V": -20.3, "PBE0-D3(BJ)": -23.7, "r²SCAN-D4": -34.7, "LC-ωPBE-D3(BJ)": -25.9, "ωB97M-V in C-PCM": -3.7}, "energy_without_thermal_terms_by_ωB97M-V_kJ_per_mol": -116.8, "centre": "Si2", "centre's_charge": 1.87, "centre's_neighbours": [{"atoms": "Si2–N5", "group": "NH₃, which leaves", "length_ang": 1.875, "bond_order": 0.55, "charge": -0.78, "hydrogen_bonds_accepted": 0}, {"atoms": "Si2–N1", "group": "NH₃", "length_ang": 1.9, "bond_order": 0.52, "charge": -0.78, "hydrogen_bonds_accepted": 0, "angle_from_the_leaving_atom": 87}, {"atoms": "Si2–N3", "group": "NH₃", "length_ang": 1.914, "bond_order": 0.49, "charge": -0.77, "hydrogen_bonds_accepted": 0, "angle_from_the_leaving_atom": 89}, {"atoms": "Si2–F4", "group": "F", "length_ang": 1.63, "bond_order": 0.59, "charge": -0.6, "hydrogen_bonds_accepted": 0, "angle_from_the_leaving_atom": 102}, {"atoms": "Si2–O12", "group": "OH", "length_ang": 1.641, "bond_order": 0.78, "charge": -0.92, "hydrogen_bonds_accepted": 0, "angle_from_the_leaving_atom": 147}, {"atoms": "Si2–O14", "group": "OH₂", "length_ang": 2.722, "bond_order": 0.1, "charge": -0.81, "hydrogen_bonds_accepted": 0, "angle_from_the_leaving_atom": 71}], "other_imaginary_modes_counted_as_real_per_cm": ["12i"]}, {"point": "intermediate 5", "what": "an adduct", "molecules": "SiH₁₁N₃O₂F⁺ + H₂PO₄⁻ + 2 H₂O", "free_energy_at_25_C_kJ_per_mol": {"ωB97M-V": -104.6, "PBE0-D3(BJ)": -105.3, "r²SCAN-D4": -112.8, "LC-ωPBE-D3(BJ)": -112.1, "ωB97M-V in C-PCM": -89.5}, "energy_without_thermal_terms_by_ωB97M-V_kJ_per_mol": -207.1, "centre": "Si2", "centre's_charge": 1.82, "centre's_neighbours": [{"atoms": "Si2–N5", "group": "NH₃, which leaves", "length_ang": 1.949, "bond_order": 0.46, "charge": -0.76, "hydrogen_bonds_accepted": 0}, {"atoms": "Si2–N1", "group": "NH₃", "length_ang": 1.946, "bond_order": 0.46, "charge": -0.76, "hydrogen_bonds_accepted": 0, "angle_from_the_leaving_atom": 175}, {"atoms": "Si2–N3", "group": "NH₃", "length_ang": 1.943, "bond_order": 0.48, "charge": -0.77, "hydrogen_bonds_accepted": 0, "angle_from_the_leaving_atom": 89}, {"atoms": "Si2–F4", "group": "F", "length_ang": 1.706, "bond_order": 0.5, "charge": -0.65, "hydrogen_bonds_accepted": 0, "angle_from_the_leaving_atom": 89}, {"atoms": "Si2–O6", "group": "OH", "length_ang": 1.751, "bond_order": 0.56, "charge": -0.86, "hydrogen_bonds_accepted": 2, "angle_from_the_leaving_atom": 91}, {"atoms": "Si2–O12", "group": "OH", "length_ang": 1.717, "bond_order": 0.63, "charge": -0.95, "hydrogen_bonds_accepted": 0, "angle_from_the_leaving_atom": 92}]}, {"point": "saddle 5", "what": "Between the two ends of its descents, Si2–N5 breaks.", "unstable_mode_per_cm": "102i", "that_mode_mostly_changes": ["Si2–N5"], "free_energy_at_25_C_kJ_per_mol": {"ωB97M-V": -64.8, "PBE0-D3(BJ)": -61.4, "r²SCAN-D4": -73.3, "LC-ωPBE-D3(BJ)": -64.7, "ωB97M-V in C-PCM": -51.3}, "energy_without_thermal_terms_by_ωB97M-V_kJ_per_mol": -148.5, "centre": "Si2", "centre's_charge": 1.89, "centre's_neighbours": [{"atoms": "Si2–N5", "group": "NH₃, which leaves", "length_ang": 3.008, "bond_order": 0.07, "charge": -0.86, "hydrogen_bonds_accepted": 0}, {"atoms": "Si2–N1", "group": "NH₃", "length_ang": 1.923, "bond_order": 0.48, "charge": -0.76, "hydrogen_bonds_accepted": 0, "angle_from_the_leaving_atom": 77}, {"atoms": "Si2–N3", "group": "NH₃", "length_ang": 1.931, "bond_order": 0.47, "charge": -0.76, "hydrogen_bonds_accepted": 0, "angle_from_the_leaving_atom": 89}, {"atoms": "Si2–F4", "group": "F", "length_ang": 1.654, "bond_order": 0.56, "charge": -0.61, "hydrogen_bonds_accepted": 0, "angle_from_the_leaving_atom": 71}, {"atoms": "Si2–O6", "group": "OH", "length_ang": 1.656, "bond_order": 0.7, "charge": -0.92, "hydrogen_bonds_accepted": 1, "angle_from_the_leaving_atom": 171}, {"atoms": "Si2–O12", "group": "OH", "length_ang": 1.653, "bond_order": 0.75, "charge": -0.94, "hydrogen_bonds_accepted": 0, "angle_from_the_leaving_atom": 75}]}, {"point": "the products' complex", "molecules": "SiH₈N₂O₂F⁺ + HPO₄²⁻ + NH₄⁺ + 2 H₂O", "free_energy_at_25_C_kJ_per_mol": {"ωB97M-V": -103.4, "PBE0-D3(BJ)": -110.0, "r²SCAN-D4": -119.8, "LC-ωPBE-D3(BJ)": -113.6, "ωB97M-V in C-PCM": -87.0}, "energy_without_thermal_terms_by_ωB97M-V_kJ_per_mol": -190.5, "centre": "Si2", "centre's_charge": 1.91, "centre's_neighbours": [{"atoms": "Si2–N5", "group": "NH₄, which leaves", "length_ang": 5.052, "bond_order": 0, "charge": -0.62, "hydrogen_bonds_accepted": 0}, {"atoms": "Si2–N1", "group": "NH₃", "length_ang": 1.966, "bond_order": 0.44, "charge": -0.78, "hydrogen_bonds_accepted": 0}, {"atoms": "Si2–N3", "group": "NH₃", "length_ang": 1.853, "bond_order": 0.53, "charge": -0.81, "hydrogen_bonds_accepted": 0}, {"atoms": "Si2–F4", "group": "F", "length_ang": 1.69, "bond_order": 0.53, "charge": -0.64, "hydrogen_bonds_accepted": 0}, {"atoms": "Si2–O6", "group": "OH", "length_ang": 1.659, "bond_order": 0.75, "charge": -0.91, "hydrogen_bonds_accepted": 0}, {"atoms": "Si2–O12", "group": "OH", "length_ang": 1.643, "bond_order": 0.77, "charge": -0.93, "hydrogen_bonds_accepted": 0}]}], "barrier": {"at_25_C_kJ_per_mol": {"ωB97M-V": 48.7, "ωB97M-V in C-PCM": 56.5}, "range_over_the_methods_kJ_per_mol": 10.3, "that_range_as_percent_of_ωB97M-V's_barrier": 21, "by_ωB97M-V_it_runs": "from intermediate 3 to saddle 4", "its_parts_by_ωB97M-V_kJ_per_mol": {"energy_in_a_vacuum": 79.7, "the_continuum": -40.3, "zero_point_energy": 6.7, "thermal_enthalpy": -3.5, "minus_T_times_entropy": 6.1}, "the_same_rise_by_the_structures'_B3LYP-D4_kJ_per_mol": 46.1}, "rates": [{"celsius": 25, "barrier_by_ωB97M-V_kJ_per_mol": 48.7, "log10_of_the_rate_per_second_with_1_mol_per_L_of_etchant": {"ωB97M-V": 4.3, "PBE0-D3(BJ)": 3.9, "r²SCAN-D4": 4.7, "LC-ωPBE-D3(BJ)": 4.2, "ωB97M-V in C-PCM": 2.9}}, {"celsius": 80, "barrier_by_ωB97M-V_kJ_per_mol": 49.6, "log10_of_the_rate_per_second_with_1_mol_per_L_of_etchant": {"ωB97M-V": 5.5, "PBE0-D3(BJ)": 5.2, "r²SCAN-D4": 5.9, "LC-ωPBE-D3(BJ)": 5.5, "ωB97M-V in C-PCM": 4.4}}, {"celsius": 160, "barrier_by_ωB97M-V_kJ_per_mol": 51.1, "log10_of_the_rate_per_second_with_1_mol_per_L_of_etchant": {"ωB97M-V": 6.8, "PBE0-D3(BJ)": 6.5, "r²SCAN-D4": 7.1, "LC-ωPBE-D3(BJ)": 6.8, "ωB97M-V in C-PCM": 5.9}}], "another_path": {"mechanism": "associative: the centre takes a new group, and the bond breaks afterwards", "points": ["the reactants' complex", "saddle 1", "intermediate 1", "intermediate 2", "saddle 2", "intermediate 3", "saddle 3", "intermediate 4", {"point": "saddle 6", "what": "Between the two ends of its descents, Si2–O14 forms.", "unstable_mode_per_cm": "100i", "that_mode_mostly_changes": ["Si2–O14"], "free_energy_at_25_C_kJ_per_mol": {"ωB97M-V": -15.7, "PBE0-D3(BJ)": -17.8, "r²SCAN-D4": -29.3, "LC-ωPBE-D3(BJ)": -21.6, "ωB97M-V in C-PCM": 8.3}, "energy_without_thermal_terms_by_ωB97M-V_kJ_per_mol": -115.5, "centre": "Si2", "centre's_charge": 1.86, "centre's_neighbours": [{"atoms": "Si2–N5", "group": "NH₃, which leaves", "length_ang": 1.869, "bond_order": 0.55, "charge": -0.79, "hydrogen_bonds_accepted": 0}, {"atoms": "Si2–N1", "group": "NH₃", "length_ang": 1.898, "bond_order": 0.52, "charge": -0.78, "hydrogen_bonds_accepted": 0, "angle_from_the_leaving_atom": 87}, {"atoms": "Si2–N3", "group": "NH₃", "length_ang": 1.92, "bond_order": 0.49, "charge": -0.76, "hydrogen_bonds_accepted": 0, "angle_from_the_leaving_atom": 89}, {"atoms": "Si2–F4", "group": "F", "length_ang": 1.636, "bond_order": 0.58, "charge": -0.6, "hydrogen_bonds_accepted": 0, "angle_from_the_leaving_atom": 102}, {"atoms": "Si2–O12", "group": "OH", "length_ang": 1.642, "bond_order": 0.78, "charge": -0.92, "hydrogen_bonds_accepted": 0, "angle_from_the_leaving_atom": 147}, {"atoms": "Si2–O14", "group": "OH₂", "length_ang": 2.613, "bond_order": 0.12, "charge": -0.78, "hydrogen_bonds_accepted": 0, "angle_from_the_leaving_atom": 71}]}, {"point": "intermediate 6", "what": "an adduct", "molecules": "SiH₁₂N₃O₂F²⁺ + HPO₄²⁻ + 2 H₂O", "free_energy_at_25_C_kJ_per_mol": {"ωB97M-V": -57.7, "PBE0-D3(BJ)": -63.6, "r²SCAN-D4": -74.2, "LC-ωPBE-D3(BJ)": -69.5, "ωB97M-V in C-PCM": -29.1}, "energy_without_thermal_terms_by_ωB97M-V_kJ_per_mol": -157.8, "centre": "Si2", "centre's_charge": 1.83, "centre's_neighbours": [{"atoms": "Si2–N5", "group": "NH₃, which leaves", "length_ang": 1.945, "bond_order": 0.46, "charge": -0.76, "hydrogen_bonds_accepted": 0}, {"atoms": "Si2–N1", "group": "NH₃", "length_ang": 1.917, "bond_order": 0.5, "charge": -0.77, "hydrogen_bonds_accepted": 0, "angle_from_the_leaving_atom": 175}, {"atoms": "Si2–N3", "group": "NH₃", "length_ang": 1.918, "bond_order": 0.49, "charge": -0.78, "hydrogen_bonds_accepted": 0, "angle_from_the_leaving_atom": 88}, {"atoms": "Si2–F4", "group": "F", "length_ang": 1.681, "bond_order": 0.53, "charge": -0.63, "hydrogen_bonds_accepted": 0, "angle_from_the_leaving_atom": 90}, {"atoms": "Si2–O6", "group": "OH₂", "length_ang": 1.838, "bond_order": 0.46, "charge": -0.72, "hydrogen_bonds_accepted": 0, "angle_from_the_leaving_atom": 86}, {"atoms": "Si2–O12", "group": "OH", "length_ang": 1.704, "bond_order": 0.65, "charge": -0.95, "hydrogen_bonds_accepted": 0, "angle_from_the_leaving_atom": 92}]}, {"point": "saddle 7", "what": "Between the two ends of its descents, H27 moves from O6 to O13 and H28 moves from O13 to O7.", "unstable_mode_per_cm": "691i", "that_mode_mostly_changes": ["O6–H27", "O13–H27"], "free_energy_at_25_C_kJ_per_mol": {"ωB97M-V": -62.4, "PBE0-D3(BJ)": -71.8, "r²SCAN-D4": -84.6, "LC-ωPBE-D3(BJ)": -76.5, "ωB97M-V in C-PCM": -36.0}, "energy_without_thermal_terms_by_ωB97M-V_kJ_per_mol": -152.1, "note": "By ωB97M-V, with the thermal terms, it lies under a neighbouring minimum, and so is no barrier from that side.", "centre": "Si2", "centre's_charge": 1.83, "centre's_neighbours": [{"atoms": "Si2–N5", "group": "NH₃, which leaves", "length_ang": 1.954, "bond_order": 0.45, "charge": -0.76, "hydrogen_bonds_accepted": 0}, {"atoms": "Si2–N1", "group": "NH₃", "length_ang": 1.927, "bond_order": 0.48, "charge": -0.77, "hydrogen_bonds_accepted": 0, "angle_from_the_leaving_atom": 177}, {"atoms": "Si2–N3", "group": "NH₃", "length_ang": 1.929, "bond_order": 0.48, "charge": -0.78, "hydrogen_bonds_accepted": 0, "angle_from_the_leaving_atom": 88}, {"atoms": "Si2–F4", "group": "F", "length_ang": 1.688, "bond_order": 0.52, "charge": -0.64, "hydrogen_bonds_accepted": 0, "angle_from_the_leaving_atom": 90}, {"atoms": "Si2–O6", "group": "OH", "length_ang": 1.785, "bond_order": 0.52, "charge": -0.79, "hydrogen_bonds_accepted": 1, "angle_from_the_leaving_atom": 87}, {"atoms": "Si2–O12", "group": "OH", "length_ang": 1.716, "bond_order": 0.63, "charge": -0.95, "hydrogen_bonds_accepted": 0, "angle_from_the_leaving_atom": 91}], "other_changing_bonds": [{"atoms": "O6–H27", "length_ang": 1.213, "bond_order": 0.41}, {"atoms": "O7–H28", "length_ang": 1.429, "bond_order": 0.25}, {"atoms": "O13–H27", "length_ang": 1.203, "bond_order": 0.43}, {"atoms": "O13–H28", "length_ang": 1.065, "bond_order": 0.59}]}, "intermediate 5", "saddle 5", "the products' complex"], "barrier_at_25_C_kJ_per_mol": {"ωB97M-V": 53.2, "PBE0-D3(BJ)": 56.9, "r²SCAN-D4": 51.6, "LC-ωPBE-D3(BJ)": 53.2, "ωB97M-V in C-PCM": 68.4}}, "other_minima": [{"point": "intermediate 7", "what": "an adduct", "molecules": "SiH₁₁PN₃O₅F + 3 H₂O", "free_energy_at_25_C_kJ_per_mol": {"ωB97M-V": -119.7, "PBE0-D3(BJ)": -120.4, "r²SCAN-D4": -127.8, "LC-ωPBE-D3(BJ)": -129.5, "ωB97M-V in C-PCM": -109.9}, "energy_without_thermal_terms_by_ωB97M-V_kJ_per_mol": -214.9, "centre": "Si2", "centre's_charge": 1.83, "centre's_neighbours": [{"atoms": "Si2–N5", "group": "NH₃, which leaves", "length_ang": 1.942, "bond_order": 0.47, "charge": -0.76, "hydrogen_bonds_accepted": 0}, {"atoms": "Si2–N1", "group": "NH₃", "length_ang": 1.931, "bond_order": 0.48, "charge": -0.76, "hydrogen_bonds_accepted": 0, "angle_from_the_leaving_atom": 178}, {"atoms": "Si2–N3", "group": "NH₃", "length_ang": 1.957, "bond_order": 0.47, "charge": -0.76, "hydrogen_bonds_accepted": 0, "angle_from_the_leaving_atom": 88}, {"atoms": "Si2–F4", "group": "F", "length_ang": 1.704, "bond_order": 0.5, "charge": -0.65, "hydrogen_bonds_accepted": 0, "angle_from_the_leaving_atom": 89}, {"atoms": "Si2–O6", "group": "OH", "length_ang": 1.728, "bond_order": 0.6, "charge": -0.89, "hydrogen_bonds_accepted": 1, "angle_from_the_leaving_atom": 91}, {"atoms": "Si2–O11", "group": "O(P)", "length_ang": 1.713, "bond_order": 0.57, "charge": -1.01, "hydrogen_bonds_accepted": 0, "angle_from_the_leaving_atom": 92}]}], "ways_into_side_wells": [{"from": "intermediate 4", "to": "intermediate 7", "point": "saddle 8", "what": "Between the two ends of its descents, Si2–O7 forms.", "unstable_mode_per_cm": "87i", "that_mode_mostly_changes": ["Si2–O7"], "free_energy_at_25_C_kJ_per_mol": {"ωB97M-V": -21.9, "PBE0-D3(BJ)": -28.2, "r²SCAN-D4": -37.2, "LC-ωPBE-D3(BJ)": -30.3, "ωB97M-V in C-PCM": -2.9}, "energy_without_thermal_terms_by_ωB97M-V_kJ_per_mol": -118.6, "centre": "Si2", "centre's_charge": 1.87, "centre's_neighbours": [{"atoms": "Si2–N5", "group": "NH₃, which leaves", "length_ang": 1.918, "bond_order": 0.5, "charge": -0.77, "hydrogen_bonds_accepted": 0}, {"atoms": "Si2–N1", "group": "NH₃", "length_ang": 1.866, "bond_order": 0.55, "charge": -0.78, "hydrogen_bonds_accepted": 0, "angle_from_the_leaving_atom": 87}, {"atoms": "Si2–N3", "group": "NH₃", "length_ang": 1.904, "bond_order": 0.51, "charge": -0.78, "hydrogen_bonds_accepted": 0, "angle_from_the_leaving_atom": 175}, {"atoms": "Si2–F4", "group": "F", "length_ang": 1.629, "bond_order": 0.59, "charge": -0.6, "hydrogen_bonds_accepted": 0, "angle_from_the_leaving_atom": 92}, {"atoms": "Si2–O7", "group": "O(P)", "length_ang": 2.873, "bond_order": 0.07, "charge": -1.08, "hydrogen_bonds_accepted": 1, "angle_from_the_leaving_atom": 92}, {"atoms": "Si2–O13", "group": "OH", "length_ang": 1.63, "bond_order": 0.81, "charge": -0.92, "hydrogen_bonds_accepted": 0, "angle_from_the_leaving_atom": 88}]}], "net_reaction": {"about": "That bond's reaction with the neutral reagent, between separate molecules in the continuum with no explicit water, each at 1 mol/L but for water, which is pure. Against eight measured equilibria, ωB97M-V's net reactions are 28 kJ/mol (109%) too favourable for the four in which HF replaces a borate's OH, and 6 (47%) off on average for the rest.", "smiles": "N[Si](N)(N)F + O >> N + N[Si](N)(O)F", "free_energy_at_25_C_kJ_per_mol": {"ωB97M-V": -47.5, "PBE0-D3(BJ)": -45.3, "r²SCAN-D4": -50.7, "LC-ωPBE-D3(BJ)": -44.5, "CCSD(T)": -47.9, "ωB97M-V in C-PCM": -52.4}, "energy_without_thermal_terms_by_ωB97M-V_kJ_per_mol": -41.4}, "other_saddles_or_held_points": {"about": "These are the structures' own B3LYP-D4 energies, with no thermal terms, above the reactants' complex. None is on the paths above.", "list": [{"between": ["intermediate 4", "an adduct"], "is_a_saddle": true, "energy_kJ_per_mol": -39.0, "changing_bonds_ang": ["N–H 1.26", "O–H 1.25"]}, {"between": ["the products' complex", "an adduct"], "is_a_saddle": true, "energy_kJ_per_mol": -22.6, "changing_bonds_ang": ["Si–N 2.86"]}, {"between": ["intermediate 1", "an adduct"], "is_a_saddle": true, "energy_kJ_per_mol": -17.4, "changing_bonds_ang": ["O–H 1.26", "O–H 1.16"]}, {"between": ["an adduct", "an adduct"], "is_a_saddle": true, "energy_kJ_per_mol": -6.3, "changing_bonds_ang": ["N–H 1.55", "O–H 1.27", "O–H 1.07", "O–H 1.15"]}, {"between": ["intermediate 4", "an adduct"], "is_a_saddle": true, "energy_kJ_per_mol": 4.0, "changing_bonds_ang": ["O–H 2.91"]}, {"between": ["the reactants' complex", "intermediate 2"], "is_a_saddle": true, "energy_kJ_per_mol": 11.2, "changing_bonds_ang": ["Si–O 2.57"]}, {"between": ["the reactants' complex", "an adduct"], "is_a_saddle": true, "energy_kJ_per_mol": 21.6, "changing_bonds_ang": ["Si–O 2.84"]}]}, "starts_in_the_search": 8309, "doubts": ["Some of these results are doubtful; see the notes after them."], "series": ["Si–NH₂, with NH₂ or F on the centre, in which what changes is the number of F groups on the centre", "Si(NH₂)₂F–NH₂ with each etchant"], "structures_ang": {"the separate cluster": ["N -1.068 -1.245 0.140", "Si -0.174 0.197 0.109", "N 1.310 -0.103 0.890", "N -0.053 0.845 -1.459", "F -0.991 1.392 0.891", "H -2.045 -1.271 -0.142", "H -0.846 -1.994 0.792", "H 2.080 0.554 0.775", "H 1.338 -0.533 1.813", "H 0.386 0.311 -2.205", "H 0.062 1.846 -1.604"], "the reactants' complex": ["N 1.387 -1.664 0.407", "Si 2.405 -0.352 0.555", "N 1.287 1.036 0.900", "F 3.334 -0.313 1.877", "N 3.441 -0.113 -0.739", "O -2.652 2.360 2.336", "O -0.741 0.889 -0.936", "P -1.984 0.171 -0.444", "O -3.117 1.051 0.000", "O -1.570 -0.844 0.733", "O -2.531 -0.825 -1.549", "O -0.723 0.547 2.865", "O -0.670 -2.293 -2.708", "O 0.964 -0.118 -2.779", "H 1.684 -2.552 0.012", "H 0.383 -1.616 0.583", "H 0.744 0.918 1.783", "H 0.545 1.105 0.148", "H 3.065 -0.139 -1.686", "H 4.302 0.424 -0.667", "H -0.743 0.161 3.754", "H -3.453 2.314 2.880", "H 0.338 0.313 -2.141", "H -2.891 1.914 1.480", "H 1.772 1.939 0.955", "H -1.425 1.251 2.841", "H -1.283 -0.391 1.576", "H -1.835 -1.404 -1.995", "H 0.005 -1.583 -2.861", "H -0.936 -2.594 -3.590", "H 0.899 0.404 -3.593"], "saddle 1": ["N 1.702 -0.314 -1.277", "Si 2.223 1.291 -1.041", "N 2.499 2.231 -2.399", "F 3.578 1.194 -0.172", "N 1.191 2.158 0.185", "O -0.573 1.268 -1.934", "O 0.128 -1.657 0.581", "P -0.875 -0.679 1.354", "O -0.108 0.503 1.900", "O -1.832 -0.077 0.216", "O -1.648 -1.518 2.326", "O 2.448 0.128 2.862", "O -3.263 -3.441 1.335", "O -3.459 -1.840 -0.850", "H 2.462 -0.989 -1.389", "H 1.024 -0.446 -2.029", "H 1.986 2.070 -3.262", "H 2.867 3.179 -2.342", "H 0.453 2.703 -0.276", "H 1.743 2.813 0.756", "H -1.059 2.076 -2.157", "H -1.089 0.849 -1.212", "H 0.732 -1.167 -0.051", "H 0.692 1.504 0.863", "H -2.449 -0.752 -0.217", "H 1.512 0.215 2.567", "H 2.392 -0.254 3.750", "H -2.681 -2.765 1.774", "H -4.066 -3.479 1.876", "H -3.061 -2.287 -1.612", "H -3.471 -2.517 -0.123"], "intermediate 1": ["N 0.382 2.269 -0.140", "Si -0.839 1.724 0.999", "N -2.161 2.582 1.637", "F 0.162 2.064 2.319", "N -1.929 1.151 -0.532", "O -1.404 -1.997 0.066", "O 1.804 -0.249 -3.335", "P 1.277 -0.828 -1.922", "O 1.875 0.159 -0.821", "O -0.223 -0.705 -1.997", "O 1.867 -2.187 -1.673", "O 0.993 -3.291 0.632", "O -0.675 0.022 1.404", "O 1.648 -0.899 1.816", "H 1.061 2.922 0.249", "H 0.064 2.637 -1.037", "H -2.094 3.097 2.509", "H -3.067 2.682 1.190", "H -2.761 0.613 -0.267", "H -2.269 1.952 -1.075", "H -0.706 -2.627 0.358", "H -1.056 -1.666 -0.802", "H 2.768 -0.307 -3.447", "H 1.301 0.987 -0.603", "H -1.377 0.556 -1.178", "H 1.371 -2.998 -0.241", "H 1.482 -1.844 1.582", "H 1.286 -4.204 0.772", "H -1.067 -0.778 0.861", "H 2.014 -0.533 0.983", "H 0.270 -0.306 1.694"], "intermediate 2": ["N -0.899 -1.308 1.906", "Si -0.126 0.230 2.148", "N -1.129 1.574 1.300", "F -0.963 0.554 3.579", "N 1.381 0.661 2.798", "O 2.551 1.551 -0.570", "O -3.255 -0.732 -2.452", "P -2.177 -0.943 -1.443", "O -2.858 -1.277 -0.039", "O -1.191 0.207 -1.242", "O -1.328 -2.264 -1.745", "O 0.710 -0.029 0.467", "O 0.961 -1.894 -3.019", "O 0.935 0.838 -2.862", "H -0.346 -2.029 1.442", "H -1.345 -1.706 2.731", "H -0.594 2.447 1.213", "H -1.984 1.804 1.818", "H 1.485 0.891 3.781", "H 2.268 0.577 2.312", "H 2.555 2.475 -0.274", "H 3.472 1.254 -0.494", "H 1.566 1.140 -2.179", "H -2.192 -1.287 0.722", "H -1.401 1.298 0.337", "H 1.441 0.587 0.167", "H 0.036 -0.047 -0.294", "H -0.456 -2.117 -2.227", "H 1.706 -2.259 -2.517", "H 1.087 -0.911 -2.998", "H 0.092 0.716 -2.366"], "saddle 2": ["N -2.521 1.824 1.035", "Si -0.906 1.547 0.625", "N -0.260 2.066 -1.040", "F -0.360 3.030 1.220", "N 0.296 0.650 1.603", "O -1.375 -0.050 -0.189", "O 0.512 -1.423 -1.175", "P 1.997 -1.107 -0.979", "O 2.791 -2.516 -0.900", "O 2.650 -0.357 -2.109", "O 2.214 -0.412 0.394", "O -2.482 -1.902 1.231", "O -0.559 -3.522 0.223", "O 2.522 2.261 -1.447", "H -3.289 1.200 0.809", "H -2.813 2.654 1.543", "H -0.605 3.008 -1.259", "H 0.789 2.142 -1.102", "H 0.713 1.222 2.342", "H -0.113 -0.174 2.054", "H -1.895 -0.722 0.373", "H -0.607 -0.596 -0.621", "H 2.652 1.325 -1.757", "H 2.450 -3.117 -0.217", "H -0.553 1.461 -1.815", "H -3.356 -2.196 0.933", "H -1.845 -2.608 0.937", "H 1.289 0.117 0.941", "H 0.103 -3.812 0.869", "H -0.113 -2.804 -0.296", "H 2.675 2.813 -2.228"], "intermediate 3": ["N 0.057 0.068 2.509", "Si -0.687 1.141 1.385", "N 1.023 1.560 0.597", "F -0.864 2.746 1.701", "N -2.424 0.890 2.245", "O 0.631 -2.299 0.893", "O -0.198 -0.595 -2.068", "P 1.297 -0.680 -2.276", "O 1.983 0.480 -2.924", "O 1.630 -1.965 -3.192", "O 2.006 -0.957 -0.874", "O -1.368 0.640 -0.019", "O 1.006 2.875 -2.012", "O -1.467 -2.688 -0.861", "H 1.052 0.145 2.711", "H -0.437 -0.254 3.339", "H 1.543 0.724 0.295", "H 1.632 2.071 1.244", "H -3.157 1.403 1.743", "H -2.717 -0.093 2.254", "H 0.345 -1.568 1.491", "H -0.174 -2.540 0.374", "H -2.451 1.219 3.216", "H 0.932 2.149 -0.254", "H 1.160 -2.773 -2.926", "H -0.845 0.263 -0.776", "H 1.478 -1.522 -0.213", "H 1.347 2.034 -2.409", "H 0.120 2.985 -2.388", "H -1.051 -1.971 -1.403", "H -1.402 -3.489 -1.403"], "saddle 3": ["N 0.054 -0.250 2.340", "Si -0.844 0.932 1.343", "N 0.797 1.529 0.569", "F -1.063 2.453 1.904", "N -2.512 0.494 2.243", "O 0.973 -2.040 0.822", "O -0.263 -0.591 -2.086", "P 1.243 -0.398 -2.320", "O 1.579 0.878 -3.061", "O 1.720 -1.585 -3.336", "O 2.025 -0.575 -1.011", "O -1.505 0.435 -0.054", "O 0.434 3.037 -1.898", "O -1.004 -2.831 -0.798", "H 0.905 0.128 2.770", "H -0.467 -0.710 3.092", "H 1.350 0.769 0.125", "H 1.411 1.996 1.245", "H -3.294 1.012 1.826", "H -2.757 -0.500 2.160", "H 0.508 -1.203 1.569", "H 0.214 -2.466 0.331", "H -2.517 0.721 3.244", "H 0.625 2.213 -0.195", "H 1.570 -2.474 -2.973", "H -0.967 0.124 -0.851", "H 1.450 -1.502 0.089", "H 1.031 3.792 -2.011", "H 0.873 2.284 -2.378", "H -0.764 -2.053 -1.374", "H -0.808 -3.618 -1.328"], "intermediate 4": ["N -0.196 1.457 -1.139", "Si -1.250 1.305 0.450", "N -2.439 1.239 1.971", "F -2.257 2.419 -0.179", "N -1.635 -0.422 0.027", "O 2.503 1.148 0.884", "O 1.977 -0.357 -1.212", "P 1.432 -1.782 -1.067", "O 0.579 -1.914 0.206", "O 2.709 -2.783 -0.888", "O 0.733 -2.285 -2.314", "O -0.025 1.621 1.463", "O -1.541 -0.886 -2.755", "O 1.893 -1.186 2.489", "H 0.184 2.406 -1.222", "H 0.625 0.805 -1.185", "H -2.427 2.136 2.470", "H -3.421 1.059 1.729", "H -0.765 -1.045 0.189", "H -1.823 -0.564 -0.996", "H -0.739 1.292 -1.994", "H 2.412 0.564 0.072", "H -2.411 -0.853 0.540", "H -2.166 0.529 2.661", "H 3.244 -2.568 -0.106", "H 0.938 1.545 1.199", "H 3.121 1.856 0.648", "H -2.204 -1.465 -3.158", "H -0.719 -1.444 -2.662", "H 2.271 -0.339 2.192", "H 1.396 -1.491 1.688"], "saddle 4": ["N -0.232 1.132 -1.095", "Si -1.128 1.214 0.577", "N -2.011 1.138 2.274", "F -2.353 2.087 -0.051", "N -1.674 -0.549 0.244", "O 2.541 1.312 0.865", "O 2.110 -0.462 -1.081", "P 1.535 -1.878 -1.160", "O 0.571 -2.153 0.003", "O 2.784 -2.923 -1.008", "O 0.939 -2.217 -2.513", "O 0.012 2.199 1.229", "O -1.402 -0.877 -2.842", "O 0.439 -0.473 2.028", "H -0.039 2.081 -1.430", "H 0.691 0.636 -1.063", "H -2.034 2.069 2.705", "H -2.980 0.800 2.253", "H -0.859 -1.204 0.077", "H -2.240 -0.589 -0.615", "H -0.763 0.643 -1.841", "H 2.474 0.613 0.155", "H -2.237 -0.984 0.982", "H -1.486 0.531 2.915", "H 3.270 -2.804 -0.175", "H 0.968 2.013 1.037", "H 3.270 1.892 0.601", "H -1.534 -0.702 -3.785", "H -0.555 -1.399 -2.787", "H 1.262 0.027 2.146", "H 0.662 -1.174 1.356"], "intermediate 5": ["N 0.845 2.090 0.978", "Si 1.440 0.663 -0.204", "N 0.748 -0.567 1.132", "F 2.922 0.619 0.640", "N 2.048 -0.863 -1.253", "O -0.132 0.603 -0.971", "O -3.373 -0.419 0.961", "P -2.775 1.008 1.404", "O -3.883 1.776 2.044", "O -2.397 1.730 0.015", "O -1.499 0.798 2.186", "O 2.026 1.773 -1.375", "O 0.362 -3.168 -0.456", "O -1.799 -1.545 -0.926", "H 1.572 2.366 1.645", "H -0.001 1.846 1.523", "H -0.160 -0.239 1.520", "H 0.602 -1.525 0.796", "H 1.541 -1.748 -1.083", "H 1.952 -0.659 -2.252", "H 0.616 2.925 0.431", "H -1.185 -0.773 -1.042", "H 3.042 -1.053 -1.092", "H 1.395 -0.640 1.922", "H -1.556 1.369 -0.377", "H 2.957 2.010 -1.263", "H -0.106 0.974 -1.866", "H -0.509 -2.785 -0.712", "H 0.403 -4.045 -0.865", "H -2.805 -0.903 0.300", "H -2.290 -1.616 -1.759"], "saddle 5": ["N -0.909 -0.781 -0.491", "Si 0.429 0.426 -1.161", "N 1.468 1.673 -2.207", "F 0.462 -0.522 -2.516", "N -1.967 1.051 -2.869", "O 1.694 -0.155 -0.264", "O 1.217 -2.279 2.874", "P 0.697 -0.797 3.157", "O 1.447 0.209 2.331", "O -0.812 -0.785 2.519", "O 0.621 -0.620 4.636", "O -0.268 1.744 -0.448", "O -2.086 1.535 1.589", "O 1.734 -2.816 0.324", "H -1.830 -0.530 -0.865", "H -0.725 -1.746 -0.781", "H 0.911 2.125 -2.940", "H 1.851 2.424 -1.625", "H -2.352 0.366 -3.524", "H -1.509 1.764 -3.441", "H -0.973 -0.790 0.538", "H 1.634 0.025 0.722", "H -2.764 1.512 -2.426", "H 2.257 1.218 -2.677", "H -1.430 -1.390 2.964", "H -0.966 1.641 0.242", "H -1.675 0.793 2.081", "H 1.415 -2.493 1.912", "H -1.990 2.306 2.169", "H 1.811 -1.894 -0.026", "H 2.609 -3.214 0.201"], "the products' complex": ["N 1.332 -0.086 -1.706", "Si -0.511 -0.506 -2.245", "N -0.873 1.301 -2.044", "F -2.088 -0.758 -2.796", "N -1.922 -1.935 2.390", "O 0.160 -1.046 -3.663", "O -0.176 2.011 0.497", "P 0.029 0.981 1.609", "O 0.737 -0.272 1.069", "O -1.224 0.670 2.404", "O 1.032 1.656 2.707", "O -0.754 -1.379 -0.875", "O 0.841 -2.643 2.289", "O 2.033 3.019 -0.722", "H 1.941 -0.883 -1.915", "H -2.403 -2.192 1.521", "H -0.651 1.614 -1.052", "H -1.859 1.518 -2.226", "H -2.501 -2.209 3.189", "H -0.998 -2.415 2.431", "H 1.749 0.723 -2.177", "H 1.392 0.068 -0.683", "H 1.878 1.936 2.320", "H -0.319 1.901 -2.668", "H -1.728 -0.887 2.404", "H -0.192 -1.125 -0.097", "H -0.481 -1.354 -4.321", "H 1.301 -2.585 3.139", "H 0.901 -1.730 1.892", "H 2.119 3.936 -0.424", "H 1.235 2.673 -0.247"], "saddle 6": ["N -0.209 1.109 -1.131", "Si -1.113 1.149 0.537", "N -2.058 1.077 2.207", "F -2.314 2.065 -0.093", "N -1.700 -0.586 0.166", "O 2.579 1.390 0.711", "O 2.454 -2.862 -1.946", "P 1.632 -1.924 -1.098", "O 2.088 -0.463 -1.165", "O 1.814 -2.383 0.487", "O 0.116 -2.057 -1.269", "O 0.025 2.106 1.234", "O -1.245 -0.780 -3.217", "O 0.330 -0.548 1.903", "H 0.040 2.063 -1.408", "H 0.687 0.557 -1.126", "H -2.088 2.008 2.637", "H -3.031 0.757 2.136", "H -0.976 -1.174 -0.344", "H -2.525 -0.556 -0.448", "H -0.761 0.708 -1.908", "H 2.483 0.658 0.042", "H -1.973 -1.130 0.991", "H -1.585 0.462 2.879", "H 2.743 -2.375 0.773", "H 0.980 1.953 1.003", "H 3.172 2.036 0.301", "H -0.725 -0.707 -4.031", "H -0.688 -1.325 -2.603", "H 0.993 0.014 2.331", "H 0.859 -1.245 1.450"], "intermediate 6": ["N 1.388 0.366 -0.989", "Si -0.462 0.536 -1.462", "N -0.784 1.710 0.020", "F -0.276 -0.590 -2.697", "N -2.376 0.583 -1.811", "O -0.823 -0.878 -0.347", "O 1.270 -2.738 1.914", "P 1.211 -1.327 2.493", "O 2.012 -0.318 1.673", "O -0.356 -0.786 2.216", "O 1.427 -1.259 3.984", "O -0.190 1.905 -2.440", "O 0.489 -3.033 -0.559", "O 1.445 2.270 1.750", "H 1.585 0.043 -0.011", "H 1.847 -0.304 -1.612", "H -1.506 1.374 0.668", "H 0.046 1.926 0.618", "H -2.596 0.023 -2.641", "H -2.715 1.530 -2.008", "H 1.886 1.253 -1.112", "H -0.730 -0.783 0.655", "H -2.950 0.205 -1.050", "H -1.114 2.615 -0.330", "H -1.015 -1.274 2.737", "H 0.066 1.704 -3.351", "H -0.347 -1.774 -0.552", "H 0.818 -2.984 0.399", "H -0.054 -3.833 -0.616", "H 1.690 1.305 1.840", "H 1.115 2.533 2.621"], "saddle 7": ["N 1.391 0.370 -0.987", "Si -0.474 0.509 -1.455", "N -0.798 1.723 0.008", "F -0.268 -0.593 -2.718", "N -2.388 0.582 -1.840", "O -0.823 -0.872 -0.379", "O 1.266 -2.748 1.841", "P 1.232 -1.354 2.487", "O 2.030 -0.329 1.690", "O -0.325 -0.797 2.275", "O 1.500 -1.382 3.969", "O -0.192 1.884 -2.441", "O 0.432 -2.923 -0.499", "O 1.439 2.260 1.759", "H 1.591 0.048 -0.014", "H 1.853 -0.297 -1.612", "H -1.538 1.408 0.645", "H 0.025 1.926 0.616", "H -2.601 0.011 -2.664", "H -2.712 1.530 -2.056", "H 1.880 1.261 -1.114", "H -0.765 -0.744 0.602", "H -2.977 0.222 -1.082", "H -1.102 2.631 -0.358", "H -0.973 -1.301 2.793", "H 0.068 1.668 -3.347", "H -0.230 -1.919 -0.528", "H 0.811 -2.901 0.496", "H -0.153 -3.695 -0.569", "H 1.687 1.297 1.847", "H 1.117 2.522 2.634"], "intermediate 7": ["N 1.422 -0.643 -1.789", "Si 1.143 -0.008 0.013", "N 1.423 1.836 -0.582", "F 2.825 -0.067 0.277", "N 0.911 0.675 1.816", "O 0.935 -1.635 0.555", "O -2.493 1.681 0.199", "P -2.032 0.253 0.053", "O -2.785 -0.612 -0.929", "O -2.114 -0.389 1.523", "O -0.516 0.223 -0.346", "O -1.231 -2.892 1.429", "O -1.057 -2.091 -2.415", "O -0.492 3.186 1.149", "H 2.219 -1.285 -1.827", "H 1.594 0.064 -2.510", "H 0.514 1.625 1.868", "H 1.158 1.983 -1.560", "H 0.264 0.069 2.330", "H 1.791 0.682 2.340", "H 1.757 -2.060 0.838", "H -0.388 -2.513 1.054", "H -0.750 4.101 1.327", "H 0.584 -1.176 -2.091", "H 0.841 2.501 -0.044", "H -1.721 -1.558 -1.902", "H -1.880 -1.363 1.534", "H 2.398 2.135 -0.493", "H -1.644 -3.376 0.698", "H -1.368 -2.066 -3.331", "H -1.307 2.719 0.812"], "saddle 8": ["N 1.081 1.373 0.532", "Si -0.493 0.783 1.342", "N -1.486 1.408 -0.158", "F -0.953 2.063 2.240", "N 0.621 0.121 2.755", "O 0.963 2.360 -2.110", "O 0.619 -1.074 -0.547", "P 0.239 -1.008 -2.023", "O 0.355 -2.524 -2.634", "O 1.202 -0.204 -2.879", "O -1.219 -0.557 -2.181", "O 1.934 -2.120 1.484", "O -1.424 -0.541 1.536", "O -2.936 -1.550 -0.426", "H 1.610 2.010 1.142", "H 0.983 1.854 -0.396", "H 1.097 1.440 -2.479", "H -1.215 2.343 -0.482", "H 1.280 0.805 3.143", "H 2.890 -2.039 1.346", "H 1.768 2.849 -2.336", "H 1.518 -1.821 0.629", "H -2.318 -1.278 -1.167", "H 1.675 0.558 0.326", "H -2.483 1.466 0.077", "H 1.178 -0.703 2.440", "H -0.204 -3.159 -2.157", "H -1.414 0.760 -0.981", "H 0.042 -0.203 3.537", "H -2.023 -0.893 0.820", "H -2.889 -2.517 -0.391"]}, "notes_on_the_results": {"doubts": ["A side branch leads to intermediate 7, with another of the molecules bound to the centre. By our calculation of a like case, in which that molecule is the etchant, breaking the named bond from there, or one like it, is easier than returning to the path. That rival reaction may well be the main one, and the barrier leaves its branch out."]}, "run_times": ["search by a learned potential (OrbMol-v2) plus a model of solvation (31 atoms): 970 s on 32 vCPUs (AMD EPYC).", "convergence of saddles, with the descents to their ends, by B3LYP-D4 in C-PCM water, in PySCF, 17 runs (31 atoms): 406 to 1,998 s each on 16 vCPUs (AMD EPYC, Intel Xeon).", "relaxation of the lowest candidates by B3LYP-D4 in C-PCM water, in PySCF, 10 runs (31 atoms): 259 to 858 s each on 16 vCPUs (AMD EPYC, Intel Xeon).", "vibrations by B3LYP-D4 in C-PCM water, in PySCF, 17 runs (31 atoms): 681 to 1,168 s each on 32 vCPUs (AMD EPYC, Intel Xeon).", "def2-TZVPD single points in PySCF, in four functionals in SMD water, and in ωB97M-V also in C-PCM and a vacuum, 22 runs (31 atoms): 710 to 1,291 s each on 8 vCPUs (AMD EPYC, Intel Xeon).", "search by a learned potential (OrbMol-v2) plus a model of solvation, 3 runs (11 to 20 atoms): 122 to 636 s each on 16 vCPUs (AMD EPYC, Intel Xeon).", "relaxation of the lowest candidates by B3LYP-D4 in C-PCM water, in PySCF, 4 runs (3 to 11 atoms): 17 to 100 s each on 4 vCPUs (AMD EPYC, Intel Xeon).", "vibrations by B3LYP-D4 in C-PCM water, in PySCF, 4 runs (3 to 11 atoms): 7 to 154 s each on 4 vCPUs (AMD EPYC).", "relaxation of the lowest candidates by B3LYP-D4 in C-PCM water, in PySCF, 2 runs (20 atoms): 146 to 182 s each on 8 vCPUs (AMD EPYC).", "vibrations by B3LYP-D4 in C-PCM water, in PySCF, 2 runs (20 atoms): 343 to 352 s each on 16 vCPUs (AMD EPYC, Intel Xeon).", "def2-TZVPD single points in PySCF, in four functionals in SMD water, and in ωB97M-V also in C-PCM and a vacuum, 6 runs (3 to 20 atoms): 14 to 464 s each on 4 vCPUs (AMD EPYC, Intel Xeon).", "search by a learned potential (OrbMol-v2) plus a model of solvation, 3 runs (3 to 10 atoms): 10 to 41 s each on 4 vCPUs (AMD EPYC)."]}